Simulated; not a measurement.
{"formula": "Ba3BiSn2O9", "space_group": "P-3m1", "property": "relaxed structure and formation energy", "method": {"name": "r²SCAN", "program": "dft", "known_error": "On oxides and halides in our tests, it missed measured formation enthalpies by 0.07 eV per atom and volumes by 1% on average. Its competing phases and elements may have used any of our builds. Put on one zero, their energies agreed within 0.13 meV per atom in nine of ten, but about one magnetic run in fifty ended in another state."}, "notes": ["A learned potential took the relaxation's first steps, and DFT finished it. No distortion of lower symmetry was looked for, except any that an order of spins or orbitals brings, so the crystal may be unstable against one.", "The values with spin–orbit coupling rest on a further run, with no atom moved. All the others leave it out. In our tests on four compounds of Pb, formation energies lay 0.12 eV per atom below measured enthalpies on average without the coupling, and 0.03 below with it.", "The hull is built from a list of measured and predicted phases of these elements, in the same method. Most of those were relaxed by a learned potential and then loosely by DFT, which in a few left the potential's cell as it was.", "Without spin–orbit coupling, which lowers free atoms of Tl, Pb, Bi and Po, the cohesive energy is too high.", "The states at the Fermi level are averaged over about 0.1 eV.", "A label such as Ba1 counts that element's sites, in the structure's order.", "The formation energy is relative to bcc Ba, rhombohedral Bi, grey Sn and O₂ molecules.", "Our list of phases has no other structure of this formula, so none was compared."], "caution": "Some of these results are doubtful; see the notes after them.", "structure": {"cell": {"a": 5.958, "c": 7.307}, "sites": [["Ba", "1a", 0, 0, 0], ["Ba", "2d", "1/3", "2/3", 0.3334], ["Bi", "1b", 0, 0, 0.5], ["Sn", "2d", "1/3", "2/3", 0.8413], ["O", "3e", 0.5, 0, 0], ["O", "6i", 0.1723, 0.8277, 0.6735]], "relaxed_in": "r²SCAN", "before_relaxation": {"source": "a calculated one from the Alexandria database", "space_group": "P-3m1", "cell": {"a": 6.04, "c": 7.406}, "sites": [["Ba", "1a", 0, 0, 0], ["Ba", "2d", "1/3", "2/3", 0.3331], ["Bi", "1b", 0, 0, 0.5], ["Sn", "2d", "1/3", "2/3", 0.841], ["O", "3e", 0.5, 0, 0], ["O", "6i", 0.1722, 0.8278, 0.6734]]}}, "values": {"formation_energy_eV_per_atom": -2.283, "energy_above_hull_meV_per_atom": 23, "cohesive_energy_eV_per_atom": 4.98, "band_gap_eV": 0.0, "states_at_fermi_level_per_eV_per_atom": 0.08, "unenhanced_sommerfeld_coefficient_mJ_per_K2_per_mol_of_atoms": 0.19, "density_g_per_cm3": 7.41, "volume_Å3_per_atom": 14.97, "magnetic_order": "none", "formation_energy_with_spin_orbit_eV_per_atom": -2.247, "band_gap_with_spin_orbit_eV": 0.0, "states_at_fermi_level_with_spin_orbit_per_eV_per_atom": 0.08, "dimensions_of_bonding": 3, "is_polar": false, "nearest_neighbours_Å": {"Sn–O": 2.07, "Bi–O": 2.18, "Ba–O": 2.98}, "neighbours": {"Ba1": "12 O at 2.98 Å [BaO₁₂ cuboctahedron]", "Ba2": "12 O (9 at 2.98 and 3 at 2.99 Å) [BaO₁₂ cuboctahedron]", "Bi": "6 O at 2.18 Å [BiO₆ octahedron]", "Sn": "6 O at 2.07 Å [SnO₆ octahedron]", "O1": "2 Sn at 2.07 Å (180° apart) and 4 Ba at 2.98 Å", "O2": "1 Sn at 2.07 Å, 1 Bi at 2.18 Å (Sn–O–Bi 179°) and 4 Ba (3 at 2.98 and 1 at 2.99 Å)"}, "shortest_distances_of_other_pairs_Å": {"Ba–Sn": 3.6, "Ba–Bi": 3.65}, "lowest_mixture_of_other_formulas": [{"formula": "BaSnO3", "space_group": "Pm-3m", "share_of_atoms": 0.667, "formation_energy_eV_per_atom": -2.463, "structure_is_from": "the Materials Project"}, {"formula": "BaBiO3", "space_group": "C2/m", "share_of_atoms": 0.333, "formation_energy_eV_per_atom": -1.995, "structure_is_from": "the Materials Project"}], "energy_above_that_mixture_meV_per_atom": 23}, "notes_on_the_results": {"notes": ["Through its 12 O, Ba1 shares faces with 6 Ba, 2 Bi and 6 Sn, and corners with 12 Ba. Through its 12 O, Ba2 shares faces with 6 Ba, 3 Bi and 5 Sn, and corners with 12 Ba. Through its 6 O, Bi shares faces with 8 Ba, and corners with 6 Sn. Through its 6 O, Sn shares faces with 8 Ba, and corners with 3 Bi and 3 Sn (Sn–O–Sn 180°).", "No moments survive from a start with parallel spins.", "Its Fermi level lies about 0.7 eV below a gap of about 1.1 eV, with 1 hole between them for every 15 atoms.", "By the formula's charges, its Bi has a partly filled s shell, so in the real crystal those ions may split into two valences and open a gap. In our tests BaBiO₃, SrBiO₃ and BiO₂ were metals with one Bi site, but had gaps in lower forms with two."]}, "run_times": {"relaxation_and_ground_state": ["The learned potential PET-MAD, first guess at the structure, which DFT may not use (15 atoms): 14 s on 4 vCPUs (AMD EPYC).", "r²SCAN single point, 3 runs (15 atoms): from 11 s (100 k-points, light settings) to 21 s (4×4×4 k-mesh, spin-polarised) on 4 vCPUs (AMD EPYC), summing to 46 s.", "r²SCAN single point (15 atoms, 525 k-points): 9 s on 16 vCPUs (AMD EPYC).", "r²SCAN relaxation (15 atoms, 240 k-points, 5 steps): 12 s on 16 vCPUs (AMD EPYC).", "r²SCAN single point with band energies (15 atoms, 288 k-points, bands at 117 k-points): 13 s on 16 vCPUs (AMD EPYC).", "r²SCAN single point with density of states (15 atoms, 100 k-points, 800-point k-mesh for the density of states): 12 s on 16 vCPUs (AMD EPYC).", "r²SCAN+SOC single point with density of states (15 atoms, 100 k-points, 800-point k-mesh for the density of states): 31 s on 16 vCPUs (AMD EPYC).", "Together these used 25 vCPU-minutes."]}}